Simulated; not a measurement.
{"formula": "PbFe12O19", "space_group": "P6_3/mmc", "property": "relaxed structure and ground state", "method": {"name": "HSEsol", "program": "dft", "in_general": "The crystal is relaxed with density functional theory in a plane-wave PAW code, using HSEsol, a hybrid of PBEsol with a quarter of exact exchange at short range, with spin. DFT starts from a learned potential's guess (PET-MAD or PET-OMat) where that lies near the starting structure, and from the starting structure too where the guess goes far. A few collinear magnetic orders are tried wherever a moment survives, and the relaxation keeps the starting symmetry unless such an order lowers it. All this is at 0 K, for perfectly ordered crystals, without zero-point energy, spin–orbit coupling, a Hubbard U or long-range dispersion forces. Here r²SCAN relaxes each crystal first and searches its magnetic orders. HSEsol then relaxes it again on a coarser k-mesh, and its energy is corrected to the usual mesh by the change that r²SCAN shows between the two. In HSE06, where we tested it, that leaves an error of about 2 meV per atom in an insulator, and up to 20 in a metal. Where both functionals give a crystal no moments and a gap of over 0.15 eV, and r²SCAN shows that the coarser mesh displaces its structure, that is corrected in the same way.", "caveats": ["Spin–orbit coupling, which is left out, may narrow this gap. In our tests on 186 insulators with lead, pooled over methods from PBE and r²SCAN to hybrids and G₀W₀, it took 0.3 eV off the gap in the median, and up to 1.4.", "HSEsol keeps HSE06's screening length, which HSE06's authors chose partly by its agreement with 13 solids' measured band gaps, and this crystal may have been among them."]}, "structure": {"cell": {"a": 5.836, "c": 22.809}, "sites": [["Pb", "2c", "1/3", "2/3", 0.25], ["Fe", "2a", 0, 0, 0], ["Fe", "2b", 0, 0, 0.25], ["Fe", "4f", "1/3", "2/3", 0.5272], ["Fe", "4f", "1/3", "2/3", 0.6909], ["Fe", "12k", 0.1688, 0.3376, 0.1091], ["O", "4e", 0, 0, 0.1518], ["O", "4f", "1/3", "2/3", 0.0551], ["O", "6h", 0.818, 0.636, 0.25], ["O", "12k", 0.157, 0.314, 0.5524], ["O", "12k", 0.4968, 0.9936, 0.1507]], "relaxed_in": "HSEsol", "starting_structure": "a calculated one from the Materials Project", "before_relaxation": {"space_group": "P6_3/mmc", "cell": {"a": 5.966, "c": 23.222}, "sites": [["Pb", "2c", "1/3", "2/3", 0.25], ["Fe", "2a", 0, 0, 0], ["Fe", "2b", 0, 0, 0.25], ["Fe", "4f", "1/3", "2/3", 0.5269], ["Fe", "4f", "1/3", "2/3", 0.6909], ["Fe", "12k", 0.1678, 0.3356, 0.1085], ["O", "4e", 0, 0, 0.1522], ["O", "4f", "1/3", "2/3", 0.0562], ["O", "6h", 0.8174, 0.6348, 0.25], ["O", "12k", 0.1518, 0.3036, 0.5505], ["O", "12k", 0.4976, 0.9952, 0.1498]]}}, "values": {"volume_Å3_per_atom": 10.51, "density_g_per_cm3": 5.83, "formation_energy_eV_per_atom": -1.735, "band_gap_eV": 2.67, "least_direct_gap_eV": 2.97, "magnetic_order": "ferrimagnetic", "net_spin_moment_μB_per_formula_unit": 20.0, "largest_atomic_spin_moment_μB": 3.97}, "notes_on_the_results": {"notes": ["Relaxed PbFe₁₂O₁₉: space group P6_3/mmc, 64 atoms in the primitive cell, 10.51 Å³ per atom, 5.83 g/cm³", "Neighbours: Pb has 12 O (6 at 2.80 and 6 at 2.92 Å) [PbO₁₂ anticuboctahedron]. Fe1, Fe4 and Fe5 have 6 O at 1.91 to 2.10 Å [FeO₆ octahedron, angles 81 to 100°]. Fe2 has 5 O (3 at 1.84 and 2 at 2.24 Å) [FeO₅ trigonal bipyramid]. Fe3 has 4 O (3 at 1.87 and 1 at 1.88 Å) [FeO₄ tetrahedron]. O1 has 4 Fe (3 at 1.96 and 1 at 2.24 Å). O2 and O4 have 4 Fe at 1.87 to 2.10 Å. O3 has 3 Fe (1 at 1.84 and 2 at 2.04 Å) and 2 Pb at 2.92 Å. O5 has 3 Fe (2 at 1.91 and 1 at 1.95 Å) and 1 Pb at 2.80 Å. The shortest Fe–Fe distance is 2.70 Å and Pb–Fe 3.37 Å.", "Formation energy: −1.735 eV per atom, from fcc Pb (space group Fm-3m), ferromagnetic bcc Fe (space group Im-3m) and O₂ molecules.", "Magnetism: undecided, since a doubled cell would be over our limit of 80 atoms, and so no order that alternates from cell to cell was tried. The results here are for the lowest order that was found without doubling the cell, which is ferrimagnetic, with a net moment of 20.00 μB per formula unit (μ₀M = 0.693 T). That doubt is from r²SCAN's search. Spins are parallel out to 3.02 Å, and opposed in all of the Fe1–Fe3 pairs at 3.43 Å and in all of the Fe4–Fe5 pairs at 3.46 Å. The moments within atomic spheres, whose radii are about 0.4 of each atom's shortest bond and so grow with it, are Fe1 3.97, Fe2 3.74, Fe3 −3.75, Fe4 −3.91, Fe5 3.90, O1 0.39, O2 0.09, O4 0.09, O5 0.19 μB. r²SCAN searched the magnetic orders from 86 collinear starts, and its best with opposed spins was then relaxed in HSEsol, as were parallel spins. In HSEsol it lies 244 meV per Fe below them. In r²SCAN itself, the best order with opposed spins lies 350 meV per Fe below parallel spins.", "r²SCAN had relaxed the crystal to 10.70 Å³ per atom.", "Band gap (HSEsol): 2.67 eV, from the top of the valence bands at Γ in the majority spin to the bottom of the conduction bands at Γ in the other. The least direct gap within one spin is 2.97 eV, at a point near k = (0.17, 0, 0). Spin–orbit coupling, which is left out, may narrow this gap. In our tests on 186 insulators with lead, pooled over methods from PBE and r²SCAN to hybrids and G₀W₀, it took 0.3 eV off the gap in the median, and up to 1.4. On this structure r²SCAN's gap is 0.90 eV, and its least direct gap within one spin is 1.31 eV. Here k is in the reciprocal axes of the conventional cell."]}, "run_times": {"this_calculation": ["The learned potential PET-OMat, first guess at the structure, which DFT may not use (64 atoms): 9 s on 4 vCPUs (Intel Xeon).", "r²SCAN single point, 90 runs (64 atoms): from 11 s (50 k-points, light settings) to 3.7 min (98 k-points, spin-polarised) on 16 vCPUs, summing to 77 min.", "r²SCAN single point, 2 runs (64 atoms, 9 k-points, spin-polarised): 26 to 41 s each on 4 vCPUs.", "r²SCAN relaxation, 5 runs (64 atoms, spin-polarised): from 41 s (98 k-points, 2 steps) to 2.4 min (50 k-points, 9 steps) on 16 vCPUs, summing to 6.3 min.", "HSEsol single point, 4 runs (64 atoms, 9 k-points, spin-polarised): 4.1 to 23 min each on 32 vCPUs, summing to 36 min.", "PBEsol+U single point, 2 runs (64 atoms, 9 k-points, spin-polarised): 20 to 22 s each on 4 vCPUs (AMD EPYC).", "HSEsol single point, with its SCF unconverged (64 atoms, 9 k-points, spin-polarised): 2.8 min on 32 vCPUs (AMD EPYC).", "HSEsol relaxation, 2 runs (64 atoms, 9 k-points, spin-polarised, 5 steps): 15 to 24 min each on 32 vCPUs.", "r²SCAN single point with band energies, 2 runs (64 atoms, 98 k-points, spin-polarised): 5.1 min (bands at 13 k-points) and 6.8 min (bands at 46 k-points) on 16 vCPUs (Intel Xeon).", "HSEsol single point with band energies (64 atoms, 9 k-points, bands at 1 k-point, spin-polarised): 9.3 min on 32 vCPUs (Intel Xeon).", "Together these used 72 vCPU-hours."]}}